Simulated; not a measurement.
{"formula": "CrRh", "space_group": "Pmma", "property": "electric field gradients and quadrupole couplings", "method": {"name": "r²SCAN", "program": "dft", "known_error": "In our tests on 74 crystals, none a known magnet or with a U, 83 quadrupole couplings lay typically 10% from the measured ones, but small ones can be far off, and in four salts with nearly degenerate d orbitals Fe's Mössbauer splittings were mostly 1.6 to 3 times too large."}, "notes": ["The gradients are for atoms at rest. Vzz is the tensor's principal value of largest size. A coupling is the size of eQVzz/h, for the isotope's tabulated quadrupole moment Q (Stone, IAEA, INDC(NDS)-0833, 2021).", "The gradients are those of the magnetic state, whose order, uneven filling of the orbitals or slight distortion can give a site a gradient or an asymmetry that the structure's symmetry forbids. Where it makes a site's atoms differ, the largest is given. An NQR line leaves out the hyperfine field of that order, which would split it.", "The remaining notes are on the crystal's structure and ground state.", "r²SCAN can give a metal moments that are too large, or that the real one lacks, and can choose the wrong order.", "r²SCAN's large moments on Cr made several metals' volumes over 5% too large in our tests."], "caution": "Some of these results are doubtful; see the notes after them.", "values": {"sites": {"Cr": {"Vzz_1e21_V_per_m2": 1.62, "asymmetry": 0.18, "Vzz_axis": "towards a neighbouring Cr", "isotope": "53Cr", "quadrupole_coupling_size_MHz": 5.88, "highest_NQR_line_MHz": 2.96}, "Rh": {"Vzz_1e21_V_per_m2": -3.07, "asymmetry": 0.33}}}, "structure": {"cell": {"a": 4.297, "b": 2.736, "c": 4.591}, "sites": [["Cr", "2e", 0.25, 0, 0.1794], ["Rh", "2f", 0.25, 0.5, 0.6856]], "relaxed_in": "r²SCAN", "starting_structure": "a calculated one from the Alexandria database"}, "ground_state": {"method": "r²SCAN", "program": "dft", "energy_above_hull_meV_per_atom": 0, "magnetic_order": "antiferromagnetic"}, "notes_on_the_results": {"notes": ["By Löwdin's projections, Cr's d orbitals hold 4.95 electrons, and dxy + dx²−y² − (dxz + dyz)/2 − dz² is +0.10, with z along the axis of Vzz. These counts move charge from anions to cations, so they compare only between sites with like neighbours, and to about 0.03 electron. A positive imbalance makes Vzz more positive, but uneven p orbitals, which aren't counted, often outweigh it.", "At Rh, a coarser mesh of k-points may change the gradient by up to a quarter, or by 0.04 × 10²¹ V/m² where it is small.", "The remaining notes are on the crystal's structure and ground state.", "In its magnetic order, a distortion strains the crystal by up to 0.7% and shifts atoms by up to 0.04 Å, which is averaged out in the structure that is given."]}, "run_times": {"this_property": ["r²SCAN single point with electric field gradients, 2 runs (8 atoms, spin-polarised): 49 s (1,792 k-points) and 77 s (3,600 k-points) on 16 vCPUs (AMD EPYC).", "r²SCAN single point (8 atoms, 2,048 k-points, spin-polarised): 61 s on 16 vCPUs (AMD EPYC).", "Together these used 50 vCPU-minutes."]}}